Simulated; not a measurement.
{"molecule": "NbBr3", "what": "How niobium tribromide ionises, takes up an electron and breaks into ions, in the gas", "formula": "Br3Nb", "about": "Each species is calculated as one molecule in vacuum, in its lowest form found. Molecules are chosen to fill series, and some have never been made.", "series": ["The ions of MBr3, in the gas", "The ions of NbX3, in the gas", "The ions of NbBrₙ, in the gas", "Ions by the loss of Br from MBr3, in the gas", "Ions by the loss of X from NbX3, in the gas", "Ions by the loss of Br from NbBrₙ, in the gas"], "method": {"program": "PySCF 2.15.1, with density fitting. Our own code converges most of its orbitals, by direct minimisation, moves the atoms, and does some of its sums in a faster order.", "structures": "Relaxed in ωB97X-D3(BJ) and def2-TZVP (def2-SVP on C and H past 12 atoms), with core potentials beyond Kr, and with diffuse s and p functions for an anion. Differences of its forces gave the harmonic vibrations. Hirshfeld's charges and spins rest on spherical, spin-restricted Hartree–Fock atoms in their ground configurations, with fractional fillings.", "search": "A neutral's shapes, conformers and spins were searched with the learned potential OrbMol-v2, and then with DFT. Each ion was relaxed in its likely spins, first in def2-SVP, from the neutral's structure, from forms that the potential proposed and, with up to 8 atoms, from stretched and bent ones. It's the lowest form that any start reached, even if its bonds changed. Other isomers weren't searched for, and may lie lower.", "energies": "Differences of single points on those structures, with all electrons and scalar relativity (X2C), in x2c-TZVPPall with diffuse s, p and d functions (on H, x2c-TZVPall with a diffuse s). Each electronic state is the lowest found in ωB97X-D3(BJ), and the other methods start from it. Open shells are unrestricted, and so is a singlet where that was found to lower it. The main method is ωB97M-V, whose VV10 term is added after convergence, and B2GP-PLYP is a double hybrid. Each species has the spin that is lowest in ωB97M-V, unless all three other functionals put another lower. PBE0, and r²SCAN more so, tend to spread a hole or an extra electron too widely, which makes such ions too stable. An anion counts only if it holds its electron, in ωB97M-V and at its own structure, since the energy of one that doesn't depends on the basis.", "CCSD(T)": "On BHandHLYP's determinant of the same state, in x2c-QZVPPall with diffuse s to f functions (on H, x2c-TZVPPall with diffuse s and p). The empty orbitals are cut to the natural ones with fillings over about 10⁻⁴, and MP2 adds the rest. The valence is correlated, with the outer core of groups 1 to 12 and the filled d shell of groups 13 and 14. It isn't extrapolated to a complete basis.", "shared_terms": "Every method's value includes the same spin–orbit shift, from two-component X2C with Boettger's screening, in a split-valence basis, with 30% exact and 70% non-collinear Slater exchange, whose spin part is scaled where a transition metal's spin would otherwise change. In tests that scaling itself lowered a state by up to 0.14 eV (2% of an ionisation energy), and which states had it isn't recorded. The shift can also miss much of a degenerate level's lowering, which matters most in small radicals of heavy metals. Adiabatic values and thresholds are for 0 K, with the same unscaled zero-point energies. Vertical ones have none. An affinity is positive where the anion lies below the neutral.", "neutrals_whose_search_was_refined_in_PBE0-D3(BJ)_in_dft": ["NbBr3", "NbBr2"]}, "checks_against_measurements": ["On 24 measured vertical ionisation energies of transition metals' compounds (d⁰ and d¹⁰ halides and oxides, metallocenes and two carbonyls), ωB97M-V is off by a mean of 0.22 eV (2.3%), which passes the limit of 5% that was set beforehand, as do its trends. It had no case like this one, so this counts as unchecked.", "On 23 measured adiabatic ionisation energies of transition metals' compounds (small oxides, carbonyls, Cp compounds and three monofluorides), ωB97M-V is off by a mean of 0.22 eV (2.9%), which passes the limit of 5% that was set beforehand, as do its trends. It had no case like this one, so this counts as unchecked.", "On 36 measured adiabatic electron affinities of transition metals' compounds (mostly oxides and carbonyls, with only two halides), ωB97M-V is off by a mean of 0.20 eV (9.8%), which passes the limit of 12% that was set beforehand, as do its trends. It had no case like this one, so this counts as unchecked.", "On 14 measured vertical detachment energies (two thirds of them of metal halides' closed-shell anions), ωB97M-V is off by a mean of 0.13 eV (2.7%), but that is too few to judge. It gave no value for 1 more. Its mean signed error is -2.0%, and its largest is 0.22 eV. Its differences between related molecules are 17% off, and 5 of the 5 that are clearly not zero have the right sign. The other methods' mean errors are PBE0-D3(BJ) 11.1% on 14, r²SCAN-D4 15.0% on 14, B2GP-PLYP-D3(BJ) 5.4% on 14, CCSD(T) 1.2% on 14.", "On 16 measured thresholds of dissociative ionisation (of halomethanes, three hydrides and three carbonyls), ωB97M-V is off by a mean of 0.25 eV (2.1%), which passes the limit of 3% that was set beforehand, as do its trends. It had no case like this one, so this counts as unchecked.", "Vertical affinities and the other thresholds have no check of their own."], "check_of_the_search": "120 of these molecules, of up to 25 atoms, were drawn at random and calculated again from other starts, with twice the search. Of 63 main-group ones, 59 kept their ionisation energies and adiabatic affinity within 0.05 eV (about 0.5% of an ionisation energy), and in 1 a value changed by over 0.2 eV or only one search found the ion. Of 57 with a transition metal, 54 kept their ionisation energies and adiabatic affinity within 0.05 eV (about 0.5% of an ionisation energy), and in none a value changed by over 0.2 eV or only one search found the ion.", "check_in_a_second_code": "Psi4 1.11 repeated ωB97M-V's single points for 56 small molecules drawn at random, from its own first guess and with no search for the electronic state. Of 99 adiabatic ionisation energies and affinities, 88 agree within 0.02 eV (about 0.2% of an ionisation energy, or 1% of an affinity), and 9 differ by over 0.1 eV. In 8 of those Psi4's total energies are the higher, as they would be if it stopped in a higher state. The median difference is 0.3 meV. ", "doubts": ["Some of these results are doubtful; see the notes after them."], "ionisation": {"vertical_ionisation_energy": {"eV": {"ωB97M-V": 8.11, "PBE0-D3(BJ)": 7.94, "r²SCAN-D4": 7.74, "B2GP-PLYP-D3(BJ)": 7.73, "CCSD(T)": 7.85}, "agreement": "They agree on its sign, and span 0.38 eV (5% of ωB97M-V's).", "of_which_eV": {"spin–orbit": -0.01}}, "adiabatic_ionisation_energy": {"eV": {"ωB97M-V": 7.91, "PBE0-D3(BJ)": 7.75, "r²SCAN-D4": 7.61, "B2GP-PLYP-D3(BJ)": 7.59, "CCSD(T)": 7.72}, "agreement": "They agree on its sign, and span 0.32 eV (4% of ωB97M-V's).", "of_which_eV": {"zero-point": 0.01, "spin–orbit": 0.0}}, "the_ion's_relaxation_from_the_neutral's_structure_in_ωB97M-V_eV": -0.22, "the_orbital_that_is_emptied_in_ωB97M-V": {"percent_on": {"Nb 4d": 72, "Br 4p": 24, "beyond the free atoms' filled and partly filled shells": 4}, "rms_radius_Å": 1.6, "without_that_electron_it_is_a": "doublet"}}, "attachment": {"vertical_electron_affinity": {"eV": {"ωB97M-V": 2.08, "PBE0-D3(BJ)": 2.04, "r²SCAN-D4": 1.92, "B2GP-PLYP-D3(BJ)": 1.94, "CCSD(T)": 2.02}, "agreement": "They agree on its sign, and span 0.16 eV (8% of ωB97M-V's).", "of_which_eV": {"spin–orbit": -0.01}}, "adiabatic_electron_affinity": {"eV": {"ωB97M-V": 2.39, "PBE0-D3(BJ)": 2.29, "r²SCAN-D4": 2.19, "B2GP-PLYP-D3(BJ)": 2.2, "CCSD(T)": 2.32}, "agreement": "They agree on its sign, and span 0.20 eV (8% of ωB97M-V's).", "of_which_eV": {"zero-point": 0.01, "spin–orbit": -0.01}}, "anion's_vertical_detachment_energy": {"eV": {"ωB97M-V": 2.62, "PBE0-D3(BJ)": 2.54, "r²SCAN-D4": 2.41, "B2GP-PLYP-D3(BJ)": 2.45, "CCSD(T)": 2.53}, "agreement": "They agree on its sign, and span 0.21 eV (8% of ωB97M-V's).", "of_which_eV": {"spin–orbit": -0.03}}, "the_ion's_relaxation_from_the_neutral's_structure_in_ωB97M-V_eV": -0.3, "the_extra_electron's_orbital_in_the_relaxed_anion_in_ωB97M-V": {"percent_on": {"Nb 4d": 82, "Br 4p": 14, "beyond the free atoms' filled and partly filled shells": 4}, "rms_radius_Å": 1.6, "without_that_electron_it_is_a": "triplet"}}, "breaking": {"a_threshold_is": "The least energy that an electron has to bring, for two parts at rest in their lowest forms. An ion can appear later than that, since no barrier or rate of breaking is calculated, and attachment happens only at the molecule's resonances, which aren't calculated either. A negative threshold means that the step gives out energy. To break a bond into neutrals or an ion pair, an electron usually has to excite the molecule first, which can take several eV more than the energy given. Only the breaks that are listed were calculated, and another, such as one within a ligand or the loss of H2 or HX, may need less.", "breaks": [{"parts": [{"species": "NbBr2", "name": "niobium dibromide", "spins": {"NbBr2": "quartet", "NbBr2⁺": "triplet", "NbBr2⁻": "quintet"}, "in_ωB97M-V_eV": {"adiabatic ionisation energy": 7.92, "adiabatic electron affinity": 1.65}}, {"species": "Br", "name": "bromine atom", "spins": {"Br": "doublet", "Br⁺": "triplet", "Br⁻": "singlet"}, "in_ωB97M-V_eV": {"adiabatic ionisation energy": 11.71, "adiabatic electron affinity": 3.23}}], "thresholds": [{"bond dissociation energy at 0 K": "NbBr3 → NbBr2 + Br", "eV": {"ωB97M-V": 3.59, "PBE0-D3(BJ)": 3.67, "r²SCAN-D4": 3.78, "B2GP-PLYP-D3(BJ)": 3.73, "CCSD(T)": 3.61}, "agreement": "They agree on its sign, and span 0.19 eV (5% of ωB97M-V's).", "of_which_eV": {"zero-point": -0.03, "spin–orbit": -0.14}}, {"dissociative ionisation": "e⁻ + NbBr3 → NbBr2⁺ + Br + 2 e⁻", "eV": {"ωB97M-V": 11.51, "PBE0-D3(BJ)": 11.55, "r²SCAN-D4": 11.59, "B2GP-PLYP-D3(BJ)": 11.55, "CCSD(T)": 11.58}, "agreement": "They agree on its sign, and span 0.08 eV (1% of ωB97M-V's).", "of_which_eV": {"zero-point": -0.02, "spin–orbit": -0.15}, "dissociation_energy_of_NbBr3⁺_into_these_in_ωB97M-V_eV": 3.6}, {"dissociative ionisation": "e⁻ + NbBr3 → NbBr2 + Br⁺ + 2 e⁻", "eV": {"ωB97M-V": 15.3, "PBE0-D3(BJ)": 15.42, "r²SCAN-D4": 15.59, "B2GP-PLYP-D3(BJ)": 15.4, "CCSD(T)": 15.28}, "agreement": "They agree on its sign, and span 0.31 eV (2% of ωB97M-V's).", "of_which_eV": {"zero-point": -0.03, "spin–orbit": -0.19}, "dissociation_energy_of_NbBr3⁺_into_these_in_ωB97M-V_eV": 7.39}, {"dissociative attachment": "e⁻ + NbBr3 → NbBr2⁻ + Br", "eV": {"ωB97M-V": 1.93, "PBE0-D3(BJ)": 1.99, "r²SCAN-D4": 2.12, "B2GP-PLYP-D3(BJ)": 2.16, "CCSD(T)": 2.0}, "agreement": "They agree on its sign, and span 0.23 eV (12% of ωB97M-V's).", "of_which_eV": {"zero-point": -0.04, "spin–orbit": -0.19}, "dissociation_energy_of_NbBr3⁻_into_these_in_ωB97M-V_eV": 4.32}, {"dissociative attachment": "e⁻ + NbBr3 → NbBr2 + Br⁻", "eV": {"ωB97M-V": 0.36, "PBE0-D3(BJ)": 0.41, "r²SCAN-D4": 0.45, "B2GP-PLYP-D3(BJ)": 0.49, "CCSD(T)": 0.35}, "agreement": "They agree on its sign, and span 0.14 eV (39% of ωB97M-V's).", "of_which_eV": {"zero-point": -0.03, "spin–orbit": 0.01}, "dissociation_energy_of_NbBr3⁻_into_these_in_ωB97M-V_eV": 2.75}, {"ion pair": "e⁻ + NbBr3 → NbBr2⁺ + Br⁻ + e⁻", "eV": {"ωB97M-V": 8.28, "PBE0-D3(BJ)": 8.29, "r²SCAN-D4": 8.26, "B2GP-PLYP-D3(BJ)": 8.32, "CCSD(T)": 8.32}, "agreement": "They agree on its sign, and span 0.06 eV (1% of ωB97M-V's).", "of_which_eV": {"zero-point": -0.02, "spin–orbit": 0.0}}]}], "notes": ["In ωB97M-V the lowest dissociative ionisation here is e⁻ + NbBr3 → NbBr2⁺ + Br + 2 e⁻, at 11.51 eV. It's the lowest in the other methods too.", "In ωB97M-V the lowest dissociative attachment here is e⁻ + NbBr3 → NbBr2 + Br⁻, at 0.36 eV. It's the lowest in the other methods too."]}, "structures": [{"species": "NbBr3", "spin": "triplet", "⟨S²⟩_in_ωB97M-V": 2.01, "spins_relaxed": ["singlet", "triplet"], "electronic_energies_of_other_low_spins_over_this_one_eV": {"singlet": {"ωB97M-V": 0.2, "PBE0-D3(BJ)": 0.25, "r²SCAN-D4": 0.2, "B2GP-PLYP-D3(BJ)": 0.22, "note": "This is a mixture of spins (⟨S²⟩ is 0.81 in ωB97M-V), so the pure singlet's gap may differ much. It's probably about twice as large."}}, "in_ωB97X-D3(BJ)": {"parts": [{"part": "Nb", "count": 1, "Hirshfeld_charge_e": 0.51, "Hirshfeld_spin": 1.83}, {"part": "Br", "count": 1, "distances_Å": {"Nb–Br": 2.405}, "Hirshfeld_charge_e": -0.14, "Hirshfeld_spin": 0.01}, {"part": "Br", "count": 2, "distances_Å": {"Nb–Br": 2.423}, "Hirshfeld_charge_e": -0.19, "Hirshfeld_spin": 0.08}], "angles_degrees": {"Br–Nb–Br": [111, 124]}, "zero_point_energy_eV": 0.064, "harmonic_wavenumbers_cm⁻¹": "28 54 64 239 292 353", "atoms_Å": "Nb 0.000 0.000 0.000; Br 0.539 -2.341 0.127; Br -2.142 0.871 -0.722; Br 1.533 1.784 0.579"}}, {"species": "NbBr3⁺", "spin": "doublet", "⟨S²⟩_in_ωB97M-V": 0.76, "spins_relaxed": ["doublet", "quartet"], "starts_relaxed": {"by the learned potential": 22, "by DFT": 8}, "in_ωB97X-D3(BJ)": {"parts": [{"part": "Nb", "count": 1, "Hirshfeld_charge_e": 0.78, "Hirshfeld_spin": 0.99}, {"part": "Br", "count": 3, "distances_Å": {"Nb–Br": 2.33}, "Hirshfeld_charge_e": 0.07, "Hirshfeld_spin": 0.0}], "angles_degrees": {"Br–Nb–Br": [118]}, "zero_point_energy_eV": 0.078, "harmonic_wavenumbers_cm⁻¹": "33 70 71 286 400 400", "atoms_Å": "Nb 0.000 0.000 0.000; Br 0.410 -2.251 0.438; Br -2.198 0.657 -0.408; Br 1.475 1.583 0.864"}}, {"species": "NbBr3⁻", "spin": "quartet", "⟨S²⟩_in_ωB97M-V": 3.76, "spins_relaxed": ["doublet", "quartet"], "electronic_energies_of_other_low_spins_over_this_one_eV": {"doublet": {"ωB97M-V": 0.55, "PBE0-D3(BJ)": 0.58, "r²SCAN-D4": 0.48, "B2GP-PLYP-D3(BJ)": 0.54, "note": "This is a mixture of spins (⟨S²⟩ is 1.67 in ωB97M-V), so the pure doublet's gap may differ much."}}, "starts_relaxed": {"by the learned potential": 36, "by DFT": 14}, "in_ωB97X-D3(BJ)": {"parts": [{"part": "Nb", "count": 1, "Hirshfeld_charge_e": 0.17, "Hirshfeld_spin": 2.71}, {"part": "Br", "count": 3, "distances_Å": {"Nb–Br": 2.53}, "Hirshfeld_charge_e": -0.39, "Hirshfeld_spin": 0.1}], "angles_degrees": {"Br–Nb–Br": [120]}, "zero_point_energy_eV": 0.054, "harmonic_wavenumbers_cm⁻¹": "23 50 50 192 276 276", "atoms_Å": "Nb 0.000 0.000 0.000; Br 0.515 -2.466 0.228; Br -2.316 0.741 -0.696; Br 1.710 1.714 0.734"}}], "notes_on_the_results": {"doubts": ["The triplet of NbBr2⁻ lies too close to its quintet to be sure of its spin."]}, "run_times": ["ωB97X-D3(BJ) relaxations of a neutral species, with its vibrations, and its single points in four functionals and with spin–orbit coupling, and its ions at that structure, its Hartree–Fock orbitals and its dipole in small fields, in PySCF (4 atoms): 1,006 s on 8 vCPUs (AMD EPYC).", "CCSD(T) in a quadruple-zeta basis, in PySCF, 6 runs (4 atoms): 453 to 1,111 s each on 16 vCPUs (AMD EPYC).", "search over the ions' shapes, conformers and spins, with the learned potential OrbMol-v2, 2 runs (3 to 4 atoms): 17 to 23 s each on 4 vCPUs (AMD EPYC, Intel Xeon).", "ωB97X-D3(BJ) relaxations of a cation, with its vibrations, and its single points in four functionals and with spin–orbit coupling, in PySCF (4 atoms): 879 s on 8 vCPUs (AMD EPYC).", "ωB97X-D3(BJ) relaxations of an anion, with its vibrations, and its single points in four functionals and with spin–orbit coupling, in PySCF (4 atoms): 1,317 s on 8 vCPUs (AMD EPYC).", "ωB97X-D3(BJ) relaxations of a neutral species, with its vibrations, and its single points in four functionals and with spin–orbit coupling, and its ions at that structure, its Hartree–Fock orbitals and its dipole in small fields, in PySCF, 2 runs (1 to 3 atoms): 18 to 1,155 s each on 4 vCPUs (AMD EPYC).", "CCSD(T) in a quadruple-zeta basis, in PySCF, 6 runs (3 atoms): 214 to 437 s each on 8 vCPUs (AMD EPYC, Intel Xeon).", "ωB97X-D3(BJ) relaxations of a cation, with its vibrations, and its single points in four functionals and with spin–orbit coupling, in PySCF, 2 runs (1 to 3 atoms): 17 to 1,066 s each on 4 vCPUs (AMD EPYC).", "ωB97X-D3(BJ) relaxations of an anion, with its vibrations, and its single points in four functionals and with spin–orbit coupling, in PySCF, 2 runs (1 to 3 atoms): 22 to 1,276 s each on 4 vCPUs (AMD EPYC).", "CCSD(T) in a quadruple-zeta basis, in PySCF, 3 runs (1 atoms): 13 to 16 s each on 4 vCPUs (AMD EPYC)."]}